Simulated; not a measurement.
{"formula": "Ag3Pt3Te8", "space_group": "R-3m", "property": "electric field gradients and quadrupole couplings", "method": {"name": "r²SCAN+rVV10", "program": "dft", "known_error": "These runs use's own PAW data, which differ from the ground state's."}, "notes": ["The gradients are for atoms at rest. Vzz is the tensor's principal value of largest size. A site's number counts its element's sites in the structure's order.", "Spin–orbit coupling is left out, which can move the gradients at and beside Pt and Te. In our tests it moved some heavy elements' by next to nothing, and Bi's in Bi₂Se₃ by over half.", "We haven't compared a gradient at Pt with measurement, so the known error doesn't cover it."], "caution": "Some of these results are doubtful; see the notes after them.", "structure": {"cell": {"a": 8.135, "c": 19.845}, "sites": [["Ag", "3a", 0, 0, 0], ["Ag", "6c", 0, 0, 0.3784], ["Pt", "9d", 0.5, 0, 0.5], ["Te", "6c", 0, 0, 0.2359], ["Te", "18h", 0.1522, 0.8478, 0.0921]], "relaxed_in": "r²SCAN+rVV10", "starting_structure": "a calculated one from the Alexandria database"}, "values": {"sites": {"Ag1": {"Vzz_1e21_V_per_m2": -1.91, "asymmetry": 0.0}, "Ag2": {"Vzz_1e21_V_per_m2": 0.24, "asymmetry": 0.0}, "Pt": {"Vzz_1e21_V_per_m2": -8.52, "asymmetry": 0.97}, "Te1": {"Vzz_1e21_V_per_m2": -6.49, "asymmetry": 0.0}, "Te2": {"Vzz_1e21_V_per_m2": -22.1, "asymmetry": 0.29}}}, "ground_state": {"method": "r²SCAN+rVV10", "program": "dft", "energy_above_hull_meV_per_atom": 110, "magnetic_order": "none"}, "notes_on_the_results": {"notes": ["By Löwdin's projections in the DFT code, Pt's d orbitals hold 8.89 electrons, and dxy + dx²−y² − (dxz + dyz)/2 − dz² is 0.00, with z along the axis of Vzz. These counts move charge from anions to cations, so they compare only between sites with like neighbours, and to about 0.03 electron. A positive imbalance makes Vzz more positive, but uneven p orbitals, which aren't counted, often outweigh it.", "The gradient at Pt is what is left of large parts that cancel.", "At Ag1, Ag2, Te1 and Te2, a coarser mesh of k-points may change the gradient by up to a quarter, or by 0.04 × 10²¹ V/m² where it is small.", "Where the asymmetry is near 1, Vzz's sign and axis say little."]}, "run_times": {"this_property": ["r²SCAN+rVV10 single point with electric field gradients (14 atoms, 8×8×8 k-mesh): 1.9 min on 4 vCPUs (Intel Xeon).", "r²SCAN+rVV10 single point with electric field gradients on a coarser k-mesh as a check (14 atoms, 6×6×6 k-mesh): 68 s on 4 vCPUs (Intel Xeon).", "r²SCAN+rVV10 single point (14 atoms, 6×6×6 k-mesh): 36 s on 16 vCPUs (Intel Xeon).", "Together these used 22 vCPU-minutes."]}}